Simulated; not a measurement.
{"formula": "Cu2CdGeTe3Se", "space_group": "Cm", "property": "Seebeck coefficient against doping and temperature", "of": {"carriers": "electrons"}, "method": {"name": "Boltzmann equation at a constant relaxation time, on r²SCAN's bands with spin–orbit coupling and without rVV10", "program": "The DFT code and BoltzTraP2 26.3.1", "known_error": "In our tests on six undoped semimetals at 300 K, it had the wrong sign in four, and missed the measured coefficients by 9 to 177 μV/K. In later tests with the DFT code on ScAs and WSi₂, whose bands overlap by over 1 eV, it had the right signs, and missed their small coefficients by up to 7 μV/K. In our tests on 18 doped crystals with gaps under 1 eV in r²SCAN, it missed 76 measured coefficients by 24 μV/K in the median, and nine in ten by under 100."}, "notes": ["BoltzTraP2 interpolated the bands from 392 k-points that symmetry leaves distinct, and misses further points near the edges by about 3 meV.", "The undoped values hang on the gap, and the coefficient above all on the assumption that electrons and holes have the same relaxation time.", "Each mass is that of one parabolic band with as many electrons and the same conductivity or Seebeck coefficient. Those are of the electrons alone, and count the undoped crystal's own among them.", "The values without an axis are for grains of all orientations side by side. In so low a symmetry the axes are the conductivity's principal ones, which are found anew at each doping and temperature.", "While one sign of carrier conducts, the coefficient depends on how the relaxation time changes with energy, and not on its length. The second set of values has scattering in proportion to the density of states, which in doped crystals missed measurements by more, nearly always falling short, and sometimes had the wrong sign.", "Doping only moves the Fermi level in the static crystal's bands, which is crude at 10²¹ per cm³. Phonon drag and polarons are left out, and whether the crystal can be so doped or so heated isn't calculated.", "The remaining notes are on the crystal's structure and ground state.", "r²SCAN+rVV10 puts Cu's and Ag's filled d levels too high, so such a compound's gap is typically 0.6 to 1.1 eV too narrow, and can close.", "With spin–orbit coupling a gap in r²SCAN+rVV10 is usually too narrow, so it needn't be nearer the real one than the gap without."], "caution": "Some of these results are doubtful; see the notes after them.", "structure": {"cell": {"a": 8.552, "b": 8.569, "c": 7.204, "beta": 125.82}, "sites": [["Cu", "4b", 0, 0.2371, 0], ["Cd", "2a", 0.4844, 0, 0.4763], ["Ge", "2a", 0.0068, 0, 0.4819], ["Te", "2a", 0.628, 0, 0.2081], ["Te", "4b", 0.1345, 0.2369, 0.7635], ["Se", "2a", 0.0988, 0, 0.2198]], "relaxed_in": "r²SCAN+rVV10", "starting_structure": "a calculated one from the Open Quantum Materials Database"}, "values": {"net_doping_per_cm3": [1e+18, 1e+19, 1e+20, 1e+21], "seebeck_coefficient_microvolt_per_K": {"300 K": [-72, -125, -54, null], "600 K": [-53, -106, -102, null], "900 K": [-43, -68, -132, null]}, "seebeck_coefficient_with_scattering_by_density_of_states_microvolt_per_K": {"300 K": [-105, -75, -1, null], "600 K": [-94, -88, -17, null], "900 K": [-78, -76, -37, null]}, "seebeck_coefficient_by_axis_microvolt_per_K": {"best conducting": {"300 K": [-35, -127, -54, null], "600 K": [-34, -104, -103, null], "900 K": [-36, -66, -136, null]}, "second": {"300 K": [-119, -125, -56, null], "600 K": [-43, -127, -106, null], "900 K": [-20, -96, -140, null]}, "third": {"300 K": [-75, -122, -53, null], "600 K": [-88, -86, -97, null], "900 K": [-74, -41, -115, null]}}, "conductivity_over_relaxation_time_1e18_per_ohm_m_s": {"300 K": [0.48, 1.2, 9.4, null], "600 K": [1.7, 2.1, 8.8, null], "900 K": [3.7, 3.9, 8.1, null]}, "conductivity_over_relaxation_time_by_axis_1e18_per_ohm_m_s": {"best conducting": {"300 K": [0.58, 1.4, 11, null], "600 K": [2.1, 2.4, 10, null], "900 K": [4.4, 4.6, 9.7, null]}, "second": {"300 K": [0.44, 1.2, 9.1, null], "600 K": [1.6, 1.9, 8.6, null], "900 K": [3.4, 3.6, 8.0, null]}, "third": {"300 K": [0.42, 1.0, 8.0, null], "600 K": [1.6, 1.8, 7.4, null], "900 K": [3.4, 3.5, 6.7, null]}}, "undoped_seebeck_coefficient_microvolt_per_K": {"300 K": -38, "600 K": -45, "900 K": -39}, "undoped_seebeck_coefficient_with_scattering_by_density_of_states_microvolt_per_K": {"300 K": -101, "600 K": -94, "900 K": -78}, "undoped_seebeck_coefficient_by_axis_microvolt_per_K": {"best conducting": {"300 K": 15, "600 K": -24, "900 K": -32}, "second": {"300 K": -58, "600 K": -38, "900 K": -18}, "third": {"300 K": -95, "600 K": -81, "900 K": -71}}, "undoped_conductivity_over_relaxation_time_1e18_per_ohm_m_s": {"300 K": 0.46, "600 K": 1.7, "900 K": 3.7}, "undoped_conductivity_over_relaxation_time_by_axis_1e18_per_ohm_m_s": {"best conducting": {"300 K": 0.57, "600 K": 2.0, "900 K": 4.3}, "second": {"300 K": 0.4, "600 K": 1.6, "900 K": 3.4}, "third": {"300 K": 0.4, "600 K": 1.5, "900 K": 3.3}}, "undoped_carriers_of_each_sign_per_cm3": {"300 K": 2.4e+18, "600 K": 1.1e+19, "900 K": 2.8e+19}, "fermi_level_above_the_conduction_band_bottom_eV": {"300 K": [0.01, 0.07, 0.25, null], "600 K": [0.03, 0.06, 0.23, null], "900 K": [0.05, 0.07, 0.2, null]}, "conductivity_mass_in_electron_masses": {"300 K": [0.23, 0.24, 0.3, null], "600 K": [0.26, 0.26, 0.32, null], "900 K": [0.32, 0.32, 0.37, null]}, "seebeck_mass_in_electron_masses": {"300 K": [0.23, 0.25, 0.39, null], "600 K": [0.29, 0.3, 0.4, null], "900 K": [0.37, 0.37, 0.44, null]}, "highest_power_factor_over_relaxation_time_1e10_W_per_m_K2_s": {"300 K": 2.9, "600 K": 9.6, "900 K": 17}, "doping_at_that_power_factor_per_cm3": {"300 K": 1e+20, "600 K": 2e+20, "900 K": 3e+20}, "seebeck_coefficient_at_that_power_factor_microvolt_per_K": {"300 K": -48, "600 K": -86, "900 K": -103}, "with_a_coefficient_of_at_least_100_microvolt_per_K": {"highest_power_factor_over_relaxation_time_1e10_W_per_m_K2_s": {"300 K": 2.2, "600 K": 9.2}, "doping_at_that_power_factor_per_cm3": {"300 K": 2e+19, "600 K": 1e+20}, "seebeck_coefficient_at_that_power_factor_microvolt_per_K": {"300 K": -102, "600 K": -101}}, "gap_of_these_bands_eV": 0.02}, "ground_state": {"method": "r²SCAN+rVV10", "program": "dft", "energy_above_hull_meV_per_atom": 25, "magnetic_order": "none"}, "notes_on_the_results": {"notes": ["The undoped crystal's own electrons and holes change the coefficient by 10 μV/K or more up to 10¹⁹ per cm³ at 300 K, up to 10¹⁹ at 600 K and up to 10²⁰ at 900 K, and the second set's often at heavier doping and lower temperature too. Those values hang on the gap, and on giving electrons and holes the same relaxation time. r²SCAN usually makes a gap too narrow. HSE06 gives these bands a gap of 0.52 eV.", "The bands have a gap of 0.02 eV, against a gap of 0.13 eV without spin–orbit coupling. A narrow gap or an overlap can change much with the method, and these results with it.", "Within 0.3 eV of their bottom, the conduction bands have minima at the zone-boundary point k = (1, 0, −0.5) (one valley), at Γ (one valley, 0.08 eV higher) and at the zone-boundary point k = (0, 1, 0) (one valley, 0.22 eV higher). Here k is in the reciprocal axes of the conventional cell. Valleys with a barrier of under 15 meV between them count as one.", "A null Seebeck coefficient at one doping is where the Fermi level would lie over 0.5 eV beyond the gap, which wasn't calculated.", "The highest power factor is sought among the dopings of 10¹⁷ to 10²¹ per cm³ that give the coefficient the carriers' own sign, and leave the Fermi level within 0.5 eV of the gap. At 300 and 600 K its coefficient is under 100 μV/K in size, so the carriers' own conduction of heat would leave a poor thermoelectric."]}, "run_times": {"this_property": ["r²SCAN single point, 2 runs (8 atoms): 20 s (48 k-points) and 30 s (180 k-points) on 4 vCPUs.", "r²SCAN single point with band energies (8 atoms, 5×5×5 k-mesh, bands at 172 k-points): 20 s on 16 vCPUs (AMD EPYC).", "r²SCAN single point with band energies (8 atoms, 5×5×5 k-mesh, bands at 10 k-points): 22 s on 4 vCPUs (AMD EPYC).", "r²SCAN+SOC single point with band energies, 4 runs (8 atoms, 100 k-points): from 34 s (bands at 18 k-points) to 1.8 min (bands at 210 k-points) on 16 vCPUs (AMD EPYC), summing to 4.7 min.", "BoltzTraP2, band interpolation and Boltzmann transport (8 atoms, 10 bands, 392 irreducible k-points): 25 s on 4 vCPUs (AMD EPYC).", "BoltzTraP2, band interpolation and search for valleys (8 atoms, 10 bands, 392 irreducible k-points): 20 s on 4 vCPUs (AMD EPYC).", "Together these used 89 vCPU-minutes."]}}